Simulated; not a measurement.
{"material": "amorphous Si₅₇Hf₂₉Pb₁₄ oxide", "nominal_atomic_percent": {"Hf": 10.14, "O": 65.03, "Pb": 4.9, "Si": 19.93}, "how_its_cells_were_made": "The learned potential PET-MAD-S 1.6 cooled 6 melts of about 100 atoms (starting temperature 4300 to 4500 K) at 94 to 98 K/ps, with its pressure corrected to DFT's, to 45% of their starting temperature, and then to 300 K in a few ps. VASP, in r²SCAN+rVV10 without spin, then relaxed each glass's atoms and volume at 0 K. Springs kept the hot anions from pairing. So fast a quench leaves more disorder than a real glass has, and the composition may really crystallise or unmix.", "cell": "Number 5 of 6. One cell's values scatter about the glass's.", "atoms_in_the_cell": {"Hf": 11, "O": 67, "Pb": 5, "Si": 20}, "structure": {"method": "A learned potential's quench, last relaxed in r²SCAN+rVV10 by our DFT code.", "cubic_cell_side_angstrom": 11.68, "positions_angstrom": {"Hf": [[2.73, 0.31, 9.38], [4.56, 9.38, 8.42], [0.84, 9.67, 10.86], [2.34, 1.78, 6.47], [1.15, 6.43, 11.07], [6.72, 6.9, 1.6], [11.18, 7.05, 1.98], [3.62, 2.47, 0.82], [8.22, 2.46, 4.14], [4.88, 1.36, 3.8], [1.15, 8.21, 5.02]], "O": [[8.97, 1.01, 5.31], [1.67, 4.46, 4.06], [7.33, 8.49, 0.57], [10.41, 5.59, 3.08], [3.06, 2.56, 2.89], [10.28, 1.06, 0.55], [9.0, 5.09, 10.18], [4.42, 9.96, 6.52], [11.1, 9.85, 9.29], [10.75, 3.61, 0.53], [6.48, 10.82, 11.24], [5.98, 2.21, 8.81], [1.0, 7.29, 3.27], [5.66, 5.5, 2.69], [3.27, 7.78, 7.94], [4.59, 11.27, 9.05], [1.2, 7.9, 9.62], [1.94, 3.95, 6.64], [6.26, 3.25, 4.03], [9.79, 7.46, 9.33], [1.03, 8.11, 0.51], [6.62, 4.14, 10.53], [11.12, 10.31, 0.3], [3.11, 6.39, 11.17], [6.77, 5.68, 5.13], [1.27, 0.81, 8.1], [4.31, 8.74, 10.47], [3.96, 1.74, 10.6], [4.02, 1.93, 5.47], [11.62, 5.5, 9.77], [0.85, 8.67, 7.03], [6.85, 0.63, 4.14], [4.27, 5.0, 4.77], [11.31, 9.54, 4.73], [10.6, 6.71, 0.02], [1.94, 6.4, 5.77], [4.24, 11.21, 4.11], [4.79, 1.11, 1.72], [1.17, 2.0, 4.84], [4.56, 4.15, 0.51], [7.44, 7.48, 3.34], [2.77, 9.14, 4.65], [2.13, 11.19, 11.12], [5.57, 6.36, 10.92], [4.3, 4.2, 9.57], [7.84, 5.44, 0.84], [8.66, 9.69, 10.28], [4.74, 7.7, 1.23], [7.3, 8.14, 5.95], [1.76, 2.98, 0.26], [9.12, 4.01, 4.84], [10.59, 11.17, 2.72], [7.34, 10.78, 6.35], [8.63, 10.75, 1.03], [6.51, 9.13, 8.25], [9.06, 2.42, 2.42], [9.06, 9.34, 7.68], [8.42, 2.9, 11.63], [11.33, 5.16, 5.6], [0.96, 5.3, 1.18], [3.4, 2.09, 8.24], [8.74, 10.22, 4.27], [0.47, 2.88, 2.48], [9.23, 6.63, 5.17], [2.3, 11.41, 5.97], [2.29, 9.99, 8.78], [10.12, 8.56, 2.62]], "Pb": [[3.84, 5.46, 6.95], [6.87, 0.27, 9.14], [3.15, 6.05, 2.78], [11.6, 10.97, 7.01], [4.6, 10.52, 0.76]], "Si": [[7.69, 7.01, 4.86], [0.57, 3.69, 1.08], [1.24, 4.95, 5.57], [7.56, 9.3, 7.03], [3.46, 10.47, 5.33], [5.19, 4.77, 10.83], [4.36, 7.41, 11.35], [9.67, 9.06, 9.19], [10.03, 5.32, 4.63], [1.85, 8.49, 8.26], [7.97, 11.45, 5.0], [10.2, 6.15, 10.21], [9.64, 2.48, 0.91], [5.76, 4.83, 4.16], [1.61, 2.87, 3.6], [4.53, 2.59, 9.26], [7.77, 9.89, 11.63], [10.19, 9.85, 3.6], [10.16, 11.24, 1.15], [8.01, 4.43, 11.27]]}}, "density": {"method": "The volume that VASP's r²SCAN+rVV10 gave after the learned potential's quench.", "known_error": "It was 4% from the measured density (root mean square) in 45 oxide glasses and dense films.", "g_per_cm3": 4.83}, "thermal_conductivity": {"method": "Calculated by the harmonic theory of Allen and Feldman, in r²SCAN+rVV10 without spin, by our plane-wave PAW DFT code. That relaxed the cell's atoms again at its volume, to 0.003 eV/Å, and found its force constants by perturbation theory, at 500 eV and Γ. They were interpolated to 4×4×4 wavevectors, with the long-ranged forces of the Born charges. A mode's diffusivity sums its couplings to the others by the heat flux, and we gave that sum's delta function a Gaussian's standard deviation of 1.2 meV, which is four spacings of the lower half of the modes. The modes have Bose–Einstein statistics, and the structure is frozen at every temperature. Anharmonicity, the long free paths of sound waves, any electrons' heat and a film's interfaces are left out.", "known_error": "It usually reads low, and it failed its check on films. For about 55 bulk oxide glasses at room temperature, it gave a median 0.8 of the measured value, and 0.65 to 1.1 for eight in ten. About a quarter of those were measured as diffusivities, which we multiplied by our own heat capacities. For 19 oxide and nitride films the median was 0.8 too, but that range was 0.5 to 1.6, and it predicted the changes between one laboratory's films no better than assuming none. In–Zn and In–Ga–Zn oxides read 0.45 to 0.75, and no oxide of Hf or Zr could be checked. Other temperatures are nearly unchecked, and the cold values can be much lower still, as Si₃N₄'s was at 100 K.", "at_300_k_w_per_m_k": 0.497, "along_x_y_and_z_at_300_k_w_per_m_k": [0.524, 0.533, 0.434], "by_temperature_w_per_m_k": {"100 K": 0.275, "150 K": 0.36, "200 K": 0.42, "250 K": 0.463, "300 K": 0.497, "400 K": 0.544, "500 K": 0.573, "600 K": 0.593}}, "dielectric_response": {"method": "Perturbation theory in r²SCAN+rVV10 by our DFT code, on a shifted 2×2×2 mesh, with the ions' part from the harmonic modes at Γ. One soft mode can dominate that part in a cell.", "known_error": "These weren't themselves checked against measurements. In 356 oxide cells both constants were a median 2% above those of a method in VASP, whose static constant erred by about 25% against measured oxides. That one was 1.6 to 1.8 times too high for five of nine films with much La or Zr, and only 0.4 to 0.6 of the four highest measured constants, those of Nb₂O₅, SrTa₂O₆, LaLuO₃ and a bismuth borate.", "electronic_dielectric_constant": 2.85, "static_dielectric_constant": 8.4, "mean_born_charges_e": {"Hf": 4.32, "O": -1.93, "Pb": 2.82, "Si": 3.37}}, "run_times": ["r²SCAN+rVV10 relaxation, perturbation theory with a field and Allen–Feldman sums in our DFT code (103 atoms): 708 s on 16 vCPUs (AMD EPYC)."]}